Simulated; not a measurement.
{"formula": "AgPtRhO4", "space_group": "Imma", "property": "orbital make-up of the electronic states", "method": {"name": "r²SCAN, with Löwdin's projections of the states", "program": "our DFT code", "known_error": "In our tests on 61 crystals, our DFT code and VASP agreed within 0.05 eV on a centre and 1 point on a share nine times in ten, but another choice of orbitals often changes a share by 10 to 60% of itself, and typically moves a centre by 0.1 eV, or by 0.3 for an early metal's d and 0.7 for a metal's p."}, "notes": ["Our DFT code projects the states on free atoms' orbitals, made orthogonal by Löwdin's method, and our own script averages over energy, so counts and shares are approximate.", "A shell's centre is the mean energy of the middle 80% of its filled states, over all its element's atoms, and its marks are the means around their 10% and 90% points. Its count includes its share of the bonds, so a formally empty shell has one too.", "What a shell has below the lowest energy that is counted, as in the 2s bands of N, O and F, is left out, so its count can be short.", "Energies are from the valence-band top, and states are counted down to −12 eV. A shell may have gaps between its marks, so its centre is a mean and needn't be a level. Weight in a distant band can pull a mark far out, and the centre too.", "The shares of the highest filled and the lowest empty state are means over any states that are degenerate with them. Those within 0.3 eV can differ, since a flatter band nearby can outweigh that state.", "The rest of the states lies in shells that aren't named, such as most elements' outer s, or in no orbital, as between the atoms. Most metals' empty p shells aren't projected on, so their neighbours' counts and shares take in part of that weight.", "These states are calculated without spin–orbit coupling, which would split Pt 5d.", "The remaining notes are on the crystal's structure and ground state.", "r²SCAN puts Cu's and Ag's filled d levels too high, so such a compound's gap is typically 0.8 to 1.5 eV too narrow, and can close."], "structure": {"cell": {"a": 6.247, "b": 6.327, "c": 8.885}, "sites": [["Ag", "4e", 0, 0.25, 0.6314], ["Pt", "4a", 0, 0, 0], ["Rh", "4c", 0.25, 0.25, 0.25], ["O", "8h", 0, 0.0425, 0.2275], ["O", "8i", 0.2063, 0.25, 0.02]], "relaxed_in": "r²SCAN", "starting_structure": "a calculated one from the Alexandria database"}, "values": {"filled_shells": {"Ag 4d": {"electrons_per_atom": 9.8, "centre_eV": -2.28, "lower_mark_eV": -4.5, "upper_mark_eV": -1.0}, "Pt 5d": {"electrons_per_atom": 7.7, "centre_eV": -4.24, "lower_mark_eV": -7.6, "upper_mark_eV": -1.5}, "Rh 4d": {"electrons_per_atom": 7.3, "centre_eV": -2.25, "lower_mark_eV": -6.5, "upper_mark_eV": -0.4}, "O 2p": {"electrons_per_atom": 4.9, "centre_eV": -4.93, "lower_mark_eV": -7.4, "upper_mark_eV": -1.3}}, "shares_within_0.3_eV_of_the_valence_band_top_percent": {"Rh 4d": 48, "O 2p": 31, "Ag 4d": 12, "Pt 5d": 4, "the rest": 5}, "shares_within_0.3_eV_of_the_conduction_band_bottom_percent": {"Pt 5d": 41, "O 2p": 28, "Rh 4d": 11, "Ag 4d": 2, "the rest": 17}, "shares_of_the_highest_filled_state_percent": {"Rh 4d": 46, "O 2p": 33, "Ag 4d": 13, "Pt 5d": 2, "the rest": 6}, "shares_of_the_lowest_empty_state_percent": {"Pt 5d": 38, "O 2p": 22, "Rh 4d": 16, "Ag 4d": 2, "the rest": 22}}, "ground_state": {"method": "r²SCAN", "program": "our DFT code", "energy_above_hull_meV_per_atom": 41, "magnetic_order": "none"}, "run_times": {"this_property": ["Our DFT code, r²SCAN single point with density of states (14 atoms, 5×5×5 k-mesh, 11×11×11 k-mesh for the density of states): 18 s on 16 vCPUs (AMD EPYC)."]}}